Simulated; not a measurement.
{"formula": "Rb2MnGeI6", "space_group": "P1", "property": "magnetic ground state among collinear orders", "method": {"name": "r²SCAN+U+rVV10 (U = 1.7 eV on Mn)", "program": "dft", "known_error": "On oxides and halides with a U in our tests, it told rightly whether a magnet has a net moment or is an antiferromagnet in 158 of 184, missed measured ordered moments by 0.3 μB on average, and gave an order to 10 of 11 that really have none. Its competing phases and elements may have used any of our builds. Put on one zero, their energies agreed within 0.13 meV per atom in nine of ten, but about one magnetic run in fifty ended in another state."}, "notes": ["The moments are spins alone, and a site's is that within a sphere whose radius is about 0.4 of its atom's shortest bond.", "The values with spin–orbit coupling rest on a further run, with no atom moved and the spins started along c. All the others leave it out.", "In our tests on five chlorides and bromides, the gap in r²SCAN with a U was up to 1.5 eV too narrow.", "With spin–orbit coupling a gap in r²SCAN+U+rVV10 is usually too narrow, so it needn't be nearer the real one than the gap without."], "caution": "Some of these results are doubtful; see the notes after them.", "structure": {"cell": {"a": 7.909, "b": 8.165, "c": 8.427, "alpha": 60.93, "beta": 78.71, "gamma": 62.92}, "sites": [["Rb", "1a", 0, 0, 0], ["Rb", "1a", 0.3685, 0.157, 0.3443], ["Mn", "1a", 0.579, 0.7472, 0.0007], ["Ge", "1a", 0.1186, 0.6012, 0.6375], ["I", "1a", 0.3997, 0.7311, 0.7742], ["I", "1a", 0.422, 0.5991, 0.3289], ["I", "1a", 0.5072, 0.1385, 0.9061], ["I", "1a", 0.8765, 0.0073, 0.4559], ["I", "1a", 0.9608, 0.515, 0.0059], ["I", "1a", 0.9431, 0.4416, 0.5442]], "relaxed_in": "r²SCAN+U+rVV10 (U = 1.7 eV on Mn)", "starting_structure": "a calculated one from the Alexandria database"}, "values": {"magnetic_order": "antiferromagnetic", "kind_of_order_is_decided_in_this_method": true, "net_moment_μB_per_formula_unit": 0.0, "site_moments_μB": {"Mn": [4.48, -4.48]}, "with_spin_orbit": {"sizes_of_spin_moments_μB": {"Mn": 4.47}}, "without_it_on_the_same_k_points": {"sizes_of_spin_moments_μB": {"Mn": 4.48}}, "list_of_orders": [{"order": "the ground state's order (spins opposed in none of the Mn–Mn pairs at 7.91 Å, all at 8.17 Å and none at 8.42 Å)", "energy_meV_per_magnetic_atom": -1.1}, {"order": "spins opposed in all of the Mn–Mn pairs at 7.91 Å, all at 8.17 Å and all at 8.42 Å", "energy_meV_per_magnetic_atom": -1.1}, {"order": "spins opposed in all of the Mn–Mn pairs at 7.91 Å, none at 8.17 Å and none at 8.42 Å", "energy_meV_per_magnetic_atom": -1.1}, {"order": "spins opposed in none of the Mn–Mn pairs at 7.91 Å, none at 8.17 Å and all at 8.42 Å", "energy_meV_per_magnetic_atom": -0.9}, {"order": "parallel spins", "energy_meV_per_magnetic_atom": 0}]}, "ground_state": {"method": "r²SCAN+U+rVV10", "program": "dft", "energy_above_hull_meV_per_atom": 40}, "notes_on_the_results": {"notes": ["By their coarse meshes of k-points, the list's energies can be several meV off.", "Spins are parallel out to 7.91 Å, and opposed in all of the Mn–Mn pairs at 8.17 Å and in all at 8.39 Å. The spins form alternating (011) layers, 6.6 Å apart. With its spins parallel, the net moment is 5.00 μB per formula unit, which counts the spin outside the spheres too. The spins lie 7.9 Å or more apart and hardly couple, so they would be paramagnetic at all but the lowest temperatures.", "This is the lowest state found from eight collinear starts. The list's distances and energies, per Mn, are from rougher runs with fewer k-points, on the structure relaxed from parallel spins. With the full k-points, and relaxed only where that promised a gain, this state lies 1.1 meV per Mn below parallel spins. Relaxing this order promised next to no gain, so its structure is the one to which the parallel start relaxed. The list leaves out further states, from −0.7 up.", "The ground state's band edges weren't searched for again with spin–orbit coupling, so its gap with that may be too wide."]}}